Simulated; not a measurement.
{"formula": "AmPdH3", "space_group": "Pm-3m", "property": "magnetic ground state among collinear orders", "method": {"name": "r²SCAN", "program": "dft", "known_error": "On compounds of Ce, Yb and the actinides in our tests, it told rightly whether a magnet has a net moment or is an antiferromagnet in 29 of 41, and gave moments to 30 of 43 that have no magnetic order."}, "notes": ["The moments are spins alone, and a site's is that within a sphere whose radius is about 0.4 of its atom's shortest bond.", "The values with spin–orbit coupling rest on a further run, with no atom moved and the spins started along c. All the others leave it out.", "The polarisation is averaged over about 0.1 eV.", "One compound that might be among its lowest competing phases, Am₁₀Pd₂₁ (structure by analogy, space group C2/m, with 62 atoms in its primitive cell), went uncalculated, so the energy above the hull may be too low.", "Nearly all the compounds of Am from which the hull is built are copies of like elements' compounds, so a missing competing phase is likelier than usual.", "A partly filled 5f shell has several states in r²SCAN, and a calculation can end in one that is up to 0.1 eV per atom above the lowest, with another gap and another ranking of the magnetic orders. In our tests, r²SCAN's volumes for metals with moments on americium ran from 4 to 15% too large. In our tests against measurement, r²SCAN bound trivalent americium too weakly, by about 0.8 eV for each Am atom, and tetravalent by 0.4. So it can make americium divalent where it really isn't.", "The moments on americium are the spins alone, without the orbital moment. In trivalent americium, the usual kind, the orbital moment cancels the spin, so americium may really have no moment.", "DFT can miss strong correlation in the 5f bands of americium, so the real states at the Fermi level may be quite different.", "r²SCAN can give a metal moments that are too large, or that the real one lacks, and can choose the wrong order."], "caution": "Some of these results are doubtful; see the notes after them.", "structure": {"cell": {"a": 3.785}, "sites": [["Am", "1a", 0, 0, 0], ["Pd", "1b", 0.5, 0.5, 0.5], ["H", "3c", 0, 0.5, 0.5]], "relaxed_in": "r²SCAN", "starting_structure": "a guess, made by putting other elements into another crystal's structure, with its cell estimated from like compounds, by learned potentials and a fit to DFT's volumes"}, "values": {"magnetic_order": "ferromagnetic", "kind_of_order_is_decided_in_this_method": true, "net_moment_μB_per_formula_unit": 6.95, "magnetisation_T": 1.49, "site_moments_μB": {"Am": 6.3}, "spin_polarisation_at_fermi_level_percent": 49, "with_spin_orbit": {"sizes_of_spin_moments_μB": {"Am": 6.08}, "net_spin_moment_μB_per_formula_unit": 6.93}, "without_it_on_the_same_k_points": {"sizes_of_spin_moments_μB": {"Am": 6.31}, "net_spin_moment_μB_per_formula_unit": 7.09}, "list_of_orders": [{"order": "parallel spins", "energy_meV_per_magnetic_atom": 0}, {"order": "spins opposed in 1/6 of the Am–Am pairs at 3.78 Å", "energy_meV_per_magnetic_atom": 10.4}, {"order": "spins opposed in 1/3 of the Am–Am pairs at 3.78 Å", "energy_meV_per_magnetic_atom": 19.0}, {"order": "spins opposed in 2/3 of the Am–Am pairs at 3.78 Å", "energy_meV_per_magnetic_atom": 23}, {"order": "spins opposed in all of the Am–Am pairs at 3.78 Å", "energy_meV_per_magnetic_atom": 42}]}, "ground_state": {"method": "r²SCAN", "program": "dft", "energy_above_hull_meV_per_atom": 0}, "notes_on_the_results": {"notes": ["By their coarse meshes of k-points, the list's energies can be several meV off.", "This is the lowest state found from five collinear starts. The list's distances and energies, per Am, are from rougher runs with fewer k-points, on the structure relaxed from parallel spins. With the full k-points, and relaxed only where that promised a gain, the best other state of short period (spins opposed in 1/3 of the pairs at 3.78 Å) lies 19.0 meV per Am higher. An order that turns over less often, as with two layers up and two down, or unevenly, as with one spin in four, lies closer to parallel spins, at +11.1 meV per Am with the full k-points, but isn't counted as the best other state.", "Spin–orbit coupling takes the ground state's density of states at the Fermi level from 0.25 to 0.74 per eV per atom. So large a change may come from a sharp peak, and is then unreliable."]}}